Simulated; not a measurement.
{"material": "amorphous Si₂₈Ge₆Se₄₇Te₁₉", "family": "infrared chalcogenide glasses", "design": {"base": "Se", "second": "Ge", "second_percent": 6, "third": "Si", "third_percent": 28, "fourth": "Te", "fourth_percent": 19}, "nominal_atomic_percent": {"Ge": 6.0, "Se": 47.0, "Si": 28.0, "Te": 19.0}, "method": "One cell of this glass, which learned potentials quenched from the melt and DFT then relaxed. One cell's values scatter about the glass's. The melts were cooled under a load, which was chosen to bring six trial glasses near their measured densities. So fast a quench leaves more disorder than a real glass has, and the composition may really crystallise or unmix. VASP then calculated the cells in r²SCAN+rVV10 at one k-point, without spin. A cell counts as relaxed if no force is over 0.15 eV/Å. A learned potential proposes how the ions follow a strain or a field, and directions in which it slides are pinned. That can leave one cell's modulus a fifth too high. The moduli are Voigt's averages, an upper bound. Neighbours are counted within 0.4 Å of the sum of their covalent radii but not across four-membered rings, and their means are over the atoms. The mean bond length averages each kind of bond's median. The formation energy is from the elements' crystals and molecules, whose runs had their own cutoff and k-meshes, with no correction. The electrons' responses are plain r²SCAN's. The spectrum is of independent electrons on a finer mesh, with the empty bands raised by HSE06's shift. Tauc's line is fitted where α is 100,000 to 400,000 per cm. The index is at 1550 nm, from that spectrum alone. The index leaves out the defects' absorption, below the Tauc gap or under 0.25 eV in r²SCAN. A nearly gapless cell's index can be a fifth from the others'.", "check_against_measurements": {"summary": "Against measurements on chalcogenide films and glasses, this method's mean error, and its root-mean-square error in a change, were: density 3% low and 4% (32 cases, and 1 with no value); Young's modulus 14% low and 20% (32 cases); index 7% high and 11% (18 cases); dielectric constant κ 4% high and 24% (8 cases, and 2 with no value); Tauc gap 22% low and 29% (27 cases). Over amorphous materials of all sorts, they were 1% high and 2% for 50 bond lengths, and 1% high and 13% for 53 coordination numbers. Between like materials the Tauc gap did no better than predicting no change. There were too few cases to judge dielectric constant κ. No formation energy or thermal conductivity was compared.", "properties": {"density": {"bar": "met", "least_change_taken_as_resolved": "10%"}, "Young's modulus": {"bar": "missed, with an error in a change of 20%, against a bar of 13% and 44% for predicting no change", "least_change_taken_as_resolved": "22%"}, "refractive index": {"bar": "missed, with an error in a change of 11%, against a bar of 3.5% and 22% for predicting no change", "least_change_taken_as_resolved": "13%"}, "mean bond length": {"bar": "missed, with an error in a change of 2.7% among films, against a bar of 2% and 22% for predicting no change", "least_change_taken_as_resolved": "4%"}, "mean coordination number": {"bar": "missed, with an error in a change of 13% (15% among films), against a bar of 10% and 69% for predicting no change", "least_change_taken_as_resolved": "17%"}}, "failed": {"Tauc gap, between like materials": "an error in a change of 29%, against a bar of 9% and 24% for predicting no change"}}, "atoms_in_the_cell": {"Ge": 6, "Se": 47, "Si": 28, "Te": 19}, "density_g_per_cm3": 3.722, "youngs_modulus_gpa": 14.522, "mean_coordination": 2.66, "mean_bond_length_angstrom": 2.376, "formation_energy_ev_per_atom": -0.262, "static_dielectric_constant": 7.307, "refractive_index": 2.372, "tauc_gap_ev": 1.608, "bulk_modulus_gpa": 9.945, "shear_modulus_gpa": 5.778, "electronic_dielectric_constant": 5.57, "hse06_gap_between_levels_at_gamma_ev": 1.917, "failures": [], "structure_from_the_learned_potential": {"cubic_cell_side_angstrom": 14.808, "positions_angstrom": {"Ge": [[12.461, 2.558, 14.454], [12.103, 7.411, 0.663], [4.176, 1.81, 13.082], [4.255, 5.295, 8.939], [7.322, 0.674, 2.848], [3.296, 5.086, 2.458]], "Se": [[11.977, 0.875, 9.954], [11.908, 3.647, 4.362], [13.131, 7.186, 4.761], [11.379, 12.347, 10.778], [0.573, 13.289, 6.043], [3.777, 3.813, 11.906], [4.445, 10.486, 12.871], [9.487, 0.85, 4.629], [6.734, 6.026, 10.981], [2.606, 13.415, 11.954], [9.95, 6.495, 5.95], [3.092, 12.011, 4.287], [14.052, 1.499, 7.201], [5.712, 14.34, 4.359], [0.391, 5.661, 12.621], [6.558, 10.725, 3.582], [4.805, 12.802, 1.025], [9.456, 6.34, 13.269], [1.548, 4.879, 4.042], [11.972, 3.393, 12.275], [2.928, 9.546, 1.347], [14.406, 7.395, 1.203], [0.475, 1.325, 3.533], [9.548, 7.051, 9.419], [0.661, 1.871, 11.014], [6.355, 8.1, 6.278], [9.951, 2.767, 7.814], [1.978, 4.223, 8.762], [5.004, 6.733, 2.84], [7.83, 2.503, 10.837], [11.939, 8.867, 11.799], [6.666, 1.717, 7.249], [8.646, 14.047, 8.853], [2.59, 5.646, 0.27], [14.778, 13.219, 9.477], [2.282, 1.329, 14.45], [2.938, 8.412, 5.485], [14.096, 3.728, 1.002], [11.761, 13.287, 7.096], [6.642, 9.478, 0.567], [4.016, 1.021, 9.432], [8.109, 4.021, 4.567], [10.458, 6.279, 2.131], [0.993, 12.951, 1.296], [9.875, 0.438, 13.141], [7.907, 9.513, 11.708], [2.816, 1.683, 6.061]], "Si": [[13.873, 14.064, 7.558], [4.671, 10.622, 0.338], [7.678, 0.923, 12.525], [9.913, 0.414, 0.645], [9.886, 2.906, 3.592], [8.494, 2.388, 6.105], [11.64, 6.974, 13.079], [8.327, 1.504, 8.847], [4.62, 6.942, 5.064], [2.637, 2.721, 10.257], [0.301, 5.522, 0.08], [11.45, 8.232, 5.954], [6.654, 10.443, 5.847], [11.721, 7.738, 9.791], [10.889, 13.862, 9.126], [13.022, 5.373, 12.032], [4.33, 0.024, 11.471], [6.212, 9.052, 13.166], [1.299, 0.381, 12.611], [11.358, 5.876, 4.216], [5.072, 12.481, 3.288], [8.533, 7.322, 11.418], [13.851, 11.934, 1.958], [4.285, 8.894, 7.289], [0.785, 0.719, 5.707], [1.908, 11.232, 2.504], [13.089, 13.875, 10.851], [2.241, 2.663, 4.09]], "Te": [[10.979, 9.663, 1.209], [14.696, 10.146, 3.496], [5.621, 6.61, 13.178], [4.951, 11.331, 7.455], [4.255, 2.702, 2.602], [9.517, 2.931, 1.087], [4.879, 4.852, 6.288], [13.227, 5.757, 9.561], [10.383, 10.14, 4.643], [8.488, 13.45, 1.564], [8.893, 10.839, 6.879], [3.524, 7.935, 9.373], [13.849, 14.251, 13.22], [6.397, 2.152, 14.361], [12.227, 13.135, 3.433], [6.464, 13.597, 11.93], [12.25, 0.435, 1.665], [12.722, 11.225, 14.61], [12.332, 9.426, 8.016]]}}, "structure_relaxed_by_dft": {"cubic_cell_side_angstrom": 14.862, "positions_angstrom": {"Ge": [[12.553, 2.539, 14.476], [12.097, 7.376, 0.653], [4.216, 1.733, 13.213], [4.274, 5.305, 9.035], [7.347, 0.73, 2.806], [3.291, 5.143, 2.492]], "Se": [[12.056, 0.856, 10.029], [11.955, 3.718, 4.359], [13.141, 7.259, 4.723], [11.42, 12.389, 10.82], [0.561, 13.338, 6.019], [3.782, 3.76, 12.073], [4.545, 10.574, 12.791], [9.56, 0.909, 4.684], [6.778, 6.067, 10.865], [2.682, 13.396, 12.018], [9.974, 6.551, 5.942], [3.14, 11.92, 4.226], [14.093, 1.461, 7.295], [5.608, 14.474, 4.189], [0.435, 5.734, 12.666], [6.699, 10.87, 3.529], [4.846, 12.823, 0.953], [9.523, 6.173, 13.182], [1.557, 4.924, 4.088], [12.145, 3.391, 12.284], [2.737, 9.706, 1.071], [14.397, 7.337, 1.223], [0.386, 1.45, 3.62], [9.574, 7.187, 9.394], [0.716, 1.813, 11.141], [6.357, 8.182, 6.235], [9.958, 2.852, 7.907], [1.996, 4.222, 8.905], [5.0, 6.793, 2.903], [7.846, 2.517, 10.923], [11.927, 8.868, 11.878], [6.71, 1.732, 7.302], [8.703, 14.146, 8.877], [2.617, 5.741, 0.301], [14.842, 13.222, 9.498], [2.323, 1.209, 14.576], [2.855, 8.33, 5.635], [14.235, 3.667, 0.924], [11.797, 13.339, 7.129], [6.486, 9.354, 0.543], [4.073, 1.013, 9.539], [8.142, 4.059, 4.601], [10.406, 6.304, 2.137], [0.86, 13.11, 1.441], [9.936, 0.475, 13.193], [8.037, 9.493, 11.855], [2.795, 1.711, 6.114]], "Si": [[13.931, 14.067, 7.58], [4.626, 10.664, 0.227], [7.742, 0.93, 12.609], [9.996, 0.446, 0.651], [9.928, 2.949, 3.627], [8.542, 2.43, 6.157], [11.674, 6.944, 13.121], [8.365, 1.548, 8.918], [4.604, 6.97, 5.12], [2.68, 2.7, 10.381], [0.334, 5.527, 0.067], [11.487, 8.277, 5.975], [6.686, 10.523, 5.786], [11.746, 7.781, 9.838], [10.945, 13.923, 9.171], [13.124, 5.409, 12.09], [4.384, 14.846, 11.562], [6.222, 9.05, 13.154], [1.363, 0.291, 12.704], [11.37, 5.932, 4.196], [5.089, 12.517, 3.221], [8.583, 7.302, 11.426], [13.802, 11.971, 2.019], [4.304, 8.962, 7.314], [0.759, 0.739, 5.76], [1.868, 11.312, 2.444], [13.166, 13.887, 10.889], [2.216, 2.702, 4.148]], "Te": [[11.004, 9.64, 1.229], [14.767, 10.161, 3.479], [5.515, 6.637, 12.994], [4.956, 11.428, 7.36], [4.233, 2.742, 2.642], [9.571, 2.95, 1.111], [4.96, 4.915, 6.408], [13.278, 5.82, 9.616], [10.466, 10.233, 4.696], [8.531, 13.552, 1.574], [8.894, 10.936, 6.869], [3.717, 7.993, 9.454], [13.956, 14.189, 13.263], [6.444, 2.097, 14.484], [12.156, 13.187, 3.465], [6.546, 13.648, 12.012], [12.359, 0.376, 1.644], [12.712, 11.263, 14.703], [12.357, 9.454, 8.05]]}}, "run_times": ["melt and quench on a learned NEP in LAMMPS, and an anneal on PET-MAD-S 1.6, 6 runs (100 atoms): 1,019 to 1,928 s each on 4 vCPUs (AMD EPYC).", "r²SCAN+rVV10 relaxation in VASP, 6 runs (100 atoms): 260 to 751 s each on 16 vCPUs (AMD EPYC, Intel Xeon).", "r²SCAN response to a field in VASP, 4 runs (100 atoms): 953 to 3,061 s each on 16 vCPUs (AMD EPYC, Intel Xeon).", "r²SCAN+rVV10 force constants in VASP, 4 runs (100 atoms): 654 to 1,199 s each on 16 vCPUs (AMD EPYC, Intel Xeon).", "r²SCAN+rVV10 elastic constants in VASP, 6 runs (100 atoms): 929 to 1,818 s each on 16 vCPUs (AMD EPYC, Intel Xeon).", "HSE06 levels in VASP, 4 runs (100 atoms): 135 to 350 s each on 16 vCPUs (AMD EPYC, Intel Xeon).", "r²SCAN optical spectrum in VASP, 4 runs (100 atoms): 406 to 939 s each on 16 vCPUs (AMD EPYC, Intel Xeon)."]}